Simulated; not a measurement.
{"formula": "La2YMg6", "space_group": "P6/mmm", "property": "surface energy and work function", "of": {"face": "(0 0 0 1)", "terminations": ["La2Y, with 6 Mg at 1.69 Å beneath it as cut", "6 Mg, with La2Y at 1.69 Å beneath it as cut"]}, "method": {"name": "r²SCAN on a slab", "program": "dft", "known_error": "In our r²SCAN tests, work functions were 0.2 eV too low on average and up to 0.7 (37 faces of 16 crystals), and five elements' mean surface energies within 21% of measurement; compounds' are untested."}, "notes": ["The surface stress is rough: in our test on one face of a metal, it went from 0.8 to 1.9 N/m with the mesh and the thickness.", "The slab's two sides differ, so its energy and stress are their means, and any pair of numbers is in the order of the terminations.", "The slab is bare and stoichiometric. A learned potential (PET-OMat) chose its cut and starting positions, from which r²SCAN relaxed it, with its middle held. A reconstruction may have been missed, and no other thickness was tried."], "structure": {"cell": {"a": 9.245, "c": 3.375}, "sites": [["La", "2c", "1/3", "2/3", 0], ["Y", "1a", 0, 0, 0], ["Mg", "6k", 0.3276, 0, 0.5]], "relaxed_in": "r²SCAN", "starting_structure": "a calculated one from the Alexandria database", "slab": {"atoms": 36, "thickness_A": 13.5, "surface_cell": {"a": 9.24, "b": 9.24, "gamma": 120.0}}}, "values": {"mean_surface_energy_J_per_m2": 0.91, "work_function_eV": [2.56, 3.76], "mean_tensile_surface_stress_averaged_over_directions_N_per_m": 0.6, "outer_atoms_move_out_from_slab_middle_A": [{"La": -0.02, "Y": -0.12}, {"Mg": -0.15}]}, "ground_state": {"method": "r²SCAN", "program": "dft", "energy_above_hull_meV_per_atom": 41, "magnetic_order": "none"}, "notes_on_the_results": {"notes": ["The cut breaks 16.2 La–Mg (3.54 Å), 8.1 Mg–Mg (3.37 Å), 8.1 Y–Mg (3.47 Å), 2.7 La–La (3.37 Å) and 1.4 Y–Y (3.37 Å) bonds per nm², for the two new faces together.", "Another cut of this face gives 0.88 J/m²."]}, "run_times": {"this_property": ["The learned potential PET-OMat, first guess at the structure, which DFT may not use (9 atoms): 8 s on 4 vCPUs (AMD EPYC).", "The learned potential PET-OMat, screening and relaxations of candidate slabs, 4 runs (at most 112 atoms): from 32 s (1 face) to 3.4 min (10 faces) on 16 vCPUs, summing to 6.1 min.", "r²SCAN relaxation in a fixed cell, 5 runs (cell with vacuum): from 19 s (18 atoms, 44 k-points, 3 steps) to 4.6 min (72 atoms, 12 k-points, 6 steps) on 16 vCPUs, summing to 6.6 min.", "r²SCAN single point, 6 runs: from 32 s (27 atoms, 68 k-points, cell with vacuum) to 3.4 min (72 atoms, 24 k-points, cell with vacuum) on 16 vCPUs, summing to 9.4 min.", "r²SCAN single point, 3 runs (9 atoms): from 30 s (720 k-points) to 96 s (1,020 k-points) on 4 vCPUs (Intel Xeon), summing to 3.4 min.", "Together these used 6.2 vCPU-hours.", "These runs were for 5 cuts of its faces together."]}}